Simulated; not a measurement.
{"formula": "GdV2Al20", "space_group": "Fd-3m", "property": "surface energy and work function", "of": {"face": "(1 0 0)", "terminations": ["4 Al, with Al at 0.66 Å beneath it as cut", "2 Al, with GdAl4 at 0.71 Å beneath it as cut"]}, "method": {"name": "r²SCAN on a slab", "program": "dft", "known_error": "In our r²SCAN tests on four faces of Fe and Ni, work functions were 0.25 to 1.0 eV too low, and Fe's mean surface energy matched measurement; other magnets' are untested."}, "notes": ["The slab was started in the crystal's magnetic order, and no other was tried at the face.", "The surface stress is rough: in our test on one face of a metal, it went from 0.8 to 1.9 N/m with the mesh and the thickness.", "The moments are sizes, for each element's outermost atoms, however deep those lie. Each is within a sphere whose radius is about 0.4 of its atom's shortest bond, so a change in that bond at the face changes the value by that alone.", "The slab's two sides differ, so its energy and stress are their means, and any pair of numbers is in the order of the terminations.", "The slab is bare and stoichiometric. A learned potential (PET-OMat, with Tb for Gd) chose its cut and starting positions, from which r²SCAN relaxed it, with its middle held. A reconstruction may have been missed, and no other thickness was tried.", "The remaining notes are on the crystal's structure and ground state.", "r²SCAN can choose the wrong magnetic order in a metal."], "caution": "The crystal's structure or ground state is in some doubt; see the notes after the results.", "values": {"mean_surface_energy_J_per_m2": 1.2, "work_function_eV": [4.34, 4.18], "mean_tensile_surface_stress_averaged_over_directions_N_per_m": 2.6, "outer_atoms_move_out_from_slab_middle_A": [{"Al": -0.01}, {"Al": 0.06}], "moment_within_spheres_of_topmost_atoms_μB": [{"Gd": 7.1}, {"Gd": 7.16}], "their_moment_within_spheres_in_the_crystal_μB": [{"Gd": 7.06}, {"Gd": 7.06}]}, "structure": {"origin_choice": 2, "cell": {"a": 14.405}, "sites": [["Gd", "8a", 0.125, 0.125, 0.125], ["V", "16d", 0.5, 0.5, 0.5], ["Al", "16c", 0, 0, 0], ["Al", "48f", 0.4869, 0.125, 0.125], ["Al", "96g", 0.0588, 0.0588, 0.3257]], "relaxed_in": "r²SCAN", "starting_structure": "a calculated one from the Open Quantum Materials Database", "slab": {"atoms": 92, "thickness_A": 14.4, "surface_cell": {"a": 10.19, "b": 10.19, "gamma": 90.0}}}, "ground_state": {"method": "r²SCAN", "program": "dft", "energy_above_hull_meV_per_atom": 0, "magnetic_order": "antiferromagnetic", "kind_of_order_is_decided_in_this_method": false}, "notes_on_the_results": {"notes": ["The cut breaks 36.6 Al–Al (2.68 to 3.08 Å), 9.6 Gd–Al (3.12 to 3.19 Å) and 5.8 V–Al (2.55 to 2.78 Å) bonds per nm², for the two new faces together.", "Another cut of this face gives 1.23 J/m², as the mean of its two sides.", "The remaining notes are on the crystal's structure and ground state.", "The magnetic order is undecided, since the lowest states are too close to rank with confidence."]}, "run_times": {"this_property": ["The learned potential PET-OMat, first guess at the structure, which DFT may not use (92 atoms): 11 s on 4 vCPUs (AMD EPYC).", "The learned potential PET-OMat, screening and relaxations of candidate slabs, 5 runs: from 8 s (at most 96 atoms) to 4.4 min (at most 200 atoms, 4 faces) on 16 vCPUs, summing to 9.5 min.", "r²SCAN relaxation in a fixed cell, 5 runs (184 atoms, 12 k-points, spin-polarised, cell with vacuum): from 9.7 min to 15 min (both of those: 5 steps) on 32 vCPUs (Intel Xeon), summing to 65 min.", "r²SCAN relaxation in a fixed cell, 2 runs (92 atoms, 16 k-points, spin-polarised, cell with vacuum, 5 steps): 4.3 to 5.8 min each on 16 vCPUs.", "r²SCAN single point, 5 runs (184 atoms, 24 k-points, spin-polarised, cell with vacuum): 11 to 20 min each on 32 vCPUs (Intel Xeon), summing to 76 min.", "r²SCAN single point, 5 runs (92 atoms, spin-polarised): from 2.8 min (180 k-points) to 11 min (36 k-points, cell with vacuum) on 16 vCPUs, summing to 30 min.", "Together these used 89 vCPU-hours.", "These runs were for 7 cuts of its faces together."]}}